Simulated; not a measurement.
{"material": "amorphous SiO₂/largely crystalline HfO₂ with an oxide layer of 50% V and 50% Zr", "family": "dipole layers between amorphous silica and largely crystalline hafnia", "design": {"dopant": "V", "codopant": "Zr", "share": 50}, "added_cations_1e14_per_cm2": {"V": 3.63, "Zr": 3.63}, "method": "Learned potentials made this structure. NEP89 quenched the two films, and PET-MAD relaxed them, and then, with every mass set to 25 u, melted the middle of the stack at 5000 K, held it at 3200 K for 4.5 ps, cooled it to 1400 K in 9 ps and then to 100 K, and relaxed it. r²SCAN at 500 eV (PAW, Γ point, dipole correction) then relaxed it for up to 12 steps, towards 0.12 eV/Å. Atoms tagged 0 stayed where the potentials put them, and those tagged 2 moved as one body. The undoped stacks' and crystalline oxides' values were calculated beforehand in the DFT code, with the same PAW files. A threshold shift is the vacuum step of a blank, which is the same stack with a layer of HfO₂, less this stack's.", "check_against_measurements": "This method missed its check: for six elements, differences between mean shifts were 0.32 V off, where 0.25 was allowed and predicting no change gives 0.44. That supports a large change's direction, and not its size. The other quantities are unchecked. No measured shift was compared for V. No measured shift was compared for Zr.", "limits": "There is no silicon channel, gate metal or fixed charge, and the layer was put at the interface by hand. The potentials have no explicit long-range electrostatics. PET-MAD's energies favour large dipoles more than r²SCAN's do, so it probably exaggerates differences between layers. The slab's free faces can set its gap. The melt's height is fixed by an assumed volume for each oxide, which the added thickness mostly repeats.", "note": "This is one small glass. Its step scatters from glass to glass by 0.6 to 1.2 V, depending on the layer, so only the mean of many is a prediction. A state's shares are as the DFT code divides it among the atoms, and another division would give other shares.", "zero_of_the_shifts": "The blank only adds HfO₂ to HfO₂, which should shift nothing, yet its vacuum step lies 0.26 ± 0.05 V from that of the stack with no layer, for an unknown cause. So the zero of these shifts is unsure by about that much, and those from the blank were mostly more negative than the measured ones. This layer's mean shift is negative from the blank and positive from the stack with no layer, so the calculation doesn't show which way it moves a threshold.", "threshold_shift_of_all_cells_V": {"mean": -0.211, "standard_error": 0.069, "cells": 127, "mean_from_the_stack_with_no_layer": 0.052}, "r2SCAN": {"vacuum_step_hafnia_less_silica_eV": -1.109, "slab_gap_eV": 1.728, "highest_filled_state_shares": {"O": 0.94, "Si": 0.0, "Hf": 0.04, "Zr": 0.01, "V": 0.01}, "lowest_empty_state_shares": {"O": 0.26, "Si": 0.0, "Hf": 0.02, "Zr": 0.0, "V": 0.71}, "threshold_shift_V": -1.276, "largest_force_left_eV_per_angstrom": 0.105, "dopants": {"V": {"effective_coordination_number": 4.04, "oxygen_bond_angstrom": 1.722, "share_of_its_oxygens_on_Si": 0.19, "share_of_its_oxygens_on_Hf": 0.62}, "Zr": {"effective_coordination_number": 4.8, "oxygen_bond_angstrom": 2.039, "share_of_its_oxygens_on_Si": 0.21, "share_of_its_oxygens_on_Hf": 0.68}}, "Si_O_Si_bridges": 44, "oxygens_on_one_Si": 8, "O_O_bonds": 0}, "structure_from_the_learned_potentials": {"cell_angstrom": [10.5, 10.5, 30.0], "elements": "O Si Si Si O O O Si O O O Si Si O Si O Si Si Si O Si O O Si O O O Si Si O O O O O Si O O Si O O Si O O O O Si O O Si O O O O Si O Si O O O Si Si O O Si O O O O O O O O Hf O O Hf O O O O Hf O O Hf Hf O Hf O O O Hf O Hf O O O O O Hf O Hf O O O Hf O O Hf O O Hf Hf O O Hf O O O O Hf Hf O O O O Hf O Hf O O Hf O O O Hf O O O Hf O Hf O O Hf Zr O O O O O V O Zr V O O O O O O O O O Zr O O O V V Zr", "tags": "11100011111001000110111001011001110001011000001100101011000001110010000121212211121221122211111221212111221211112122221122111122221211222222112111111111111111111111111111", "positions_angstrom": [[4.562, 2.535, 12.384], [4.644, 4.006, 11.692], [6.691, 6.978, 9.333], [1.159, 3.825, 6.209], [6.919, 7.622, 6.225], [6.469, 1.469, 6.446], [0.253, 6.846, 11.497], [10.302, 5.304, 11.627], [9.307, 5.263, 20.668], [7.835, 0.973, 11.337], [5.169, 9.648, 11.146], [8.874, 3.632, 6.534], [10.361, 4.846, 8.71], [2.628, 7.422, 12.526], [3.841, 4.795, 6.013], [1.033, 4.197, 7.796], [7.846, 0.888, 7.124], [7.183, 1.542, 9.962], [4.434, 0.14, 10.115], [4.77, 3.497, 5.614], [7.563, 4.515, 10.828], [10.372, 0.664, 10.729], [9.843, 2.447, 12.54], [8.081, 8.376, 7.109], [1.217, 0.791, 8.446], [0.255, 3.525, 19.467], [1.856, 8.238, 7.627], [1.294, 8.092, 11.938], [0.77, 10.253, 9.742], [8.982, 2.022, 6.828], [10.392, 9.069, 9.078], [6.212, 4.427, 11.677], [5.863, 7.268, 10.69], [8.688, 4.972, 11.985], [2.26, 1.358, 7.343], [3.602, 4.779, 7.612], [3.718, 9.927, 8.836], [9.351, 1.038, 11.914], [2.317, 4.683, 5.42], [10.385, 4.396, 10.249], [3.383, 1.426, 12.452], [7.567, 8.204, 8.668], [1.594, 2.268, 6.194], [10.159, 4.002, 5.583], [4.715, 6.122, 5.691], [6.066, 3.047, 6.497], [3.888, 5.043, 12.633], [5.583, 1.279, 9.854], [0.318, 7.854, 8.102], [0.245, 6.421, 8.876], [1.61, 9.221, 10.771], [8.157, 9.908, 6.567], [1.965, 2.151, 12.641], [4.162, 3.597, 8.554], [9.678, 6.145, 14.272], [5.848, 8.38, 11.847], [7.372, 3.883, 5.973], [3.384, 2.216, 8.155], [7.768, 0.681, 8.709], [3.17, 9.232, 7.46], [5.41, 7.195, 6.701], [4.104, 3.949, 10.132], [7.615, 5.714, 9.741], [0.742, 3.012, 13.136], [5.585, 6.609, 8.216], [2.811, 0.039, 6.567], [3.242, 0.839, 10.939], [9.612, 7.793, 6.981], [8.996, 4.578, 7.857], [4.389, 8.449, 6.769], [5.712, 3.369, 8.069], [5.111, 6.535, 17.816], [4.127, 0.049, 24.151], [5.701, 3.591, 17.747], [5.6, 0.05, 22.766], [2.577, 0.064, 20.459], [2.835, 8.806, 24.523], [8.12, 7.048, 22.572], [2.058, 2.428, 18.291], [4.912, 0.177, 16.518], [9.058, 3.252, 20.728], [8.123, 3.549, 22.573], [1.695, 5.313, 21.011], [4.128, 3.55, 24.154], [6.712, 5.302, 23.057], [9.684, 9.097, 20.584], [3.104, 6.762, 17.02], [5.595, 7.05, 22.764], [0.028, 1.799, 24.574], [0.028, 8.801, 24.576], [6.067, 3.371, 19.672], [6.617, 10.271, 14.278], [5.758, 5.124, 16.596], [7.93, 6.797, 18.97], [4.177, 7.546, 20.291], [2.874, 0.05, 22.565], [5.275, 8.798, 24.579], [1.722, 8.818, 20.921], [9.379, 3.549, 24.154], [4.124, 0.092, 19.32], [1.461, 5.304, 23.052], [1.747, 1.843, 20.871], [8.706, 3.123, 15.204], [7.069, 8.592, 20.822], [1.465, 1.801, 23.05], [0.344, 7.053, 22.761], [2.213, 8.057, 18.29], [6.715, 1.8, 23.059], [7.2, 2.029, 20.92], [4.218, 3.054, 20.14], [8.171, 10.487, 20.093], [9.193, 5.317, 18.44], [5.599, 3.55, 22.767], [1.924, 6.744, 15.28], [1.464, 8.802, 23.049], [0.348, 0.051, 22.76], [0.026, 5.301, 24.576], [5.273, 5.301, 24.58], [8.865, 9.884, 18.384], [2.431, 3.772, 19.938], [9.377, 7.05, 24.153], [8.126, 0.044, 22.573], [7.896, 5.389, 16.672], [10.376, 4.503, 16.849], [8.538, 8.452, 14.754], [0.098, 8.898, 18.472], [2.872, 3.552, 22.569], [9.382, 0.047, 24.153], [8.086, 5.302, 24.527], [8.088, 1.802, 24.528], [2.334, 7.015, 20.104], [2.832, 5.306, 24.523], [5.986, 8.891, 18.353], [7.431, 8.624, 12.214], [6.713, 8.8, 23.057], [2.868, 7.059, 22.567], [0.347, 3.552, 22.761], [2.836, 1.803, 24.522], [4.124, 7.052, 24.152], [5.276, 1.8, 24.579], [5.932, 7.138, 19.627], [6.255, 5.25, 20.568], [8.086, 8.799, 24.53], [4.754, 9.712, 14.79], [8.936, 7.3, 20.695], [5.129, 8.054, 13.265], [1.164, 0.106, 18.945], [6.635, 0.936, 18.784], [0.087, 8.627, 16.558], [3.935, 5.304, 15.756], [7.979, 9.494, 13.641], [0.778, 4.558, 12.689], [3.723, 6.516, 13.952], [0.573, 1.819, 18.756], [10.496, 6.939, 19.156], [10.148, 1.785, 17.243], [9.672, 1.403, 20.116], [9.259, 0.112, 13.242], [2.717, 5.435, 18.666], [0.588, 8.791, 13.216], [8.13, 3.705, 19.012], [0.83, 2.905, 14.77], [7.691, 3.098, 10.027], [0.208, 7.733, 14.844], [6.265, 5.448, 14.579], [3.659, 0.338, 13.605], [4.059, 8.047, 15.61], [5.419, 10.423, 18.169], [10.164, 3.056, 16.039], [8.155, 5.076, 14.677]]}, "structure_after_r2SCAN": {"cell_angstrom": [10.5, 10.5, 30.0], "elements": "O Si Si Si O O O Si O O O Si Si O Si O Si Si Si O Si O O Si O O O Si Si O O O O O Si O O Si O O Si O O O O Si O O Si O O O O Si O Si O O O Si Si O O Si O O O O O O O O Hf O O Hf O O O O Hf O O Hf Hf O Hf O O O Hf O Hf O O O O O Hf O Hf O O O Hf O O Hf O O Hf Hf O O Hf O O O O Hf Hf O O O O Hf O Hf O O Hf O O O Hf O O O Hf O Hf O O Hf Zr O O O O O V O Zr V O O O O O O O O O Zr O O O V V Zr", "tags": "11100011111001000110111001011001110001011000001100101011000001110010000121212211121221122211111221212111221211112122221122111122221211222222112111111111111111111111111111", "positions_angstrom": [[4.483, 2.559, 12.387], [4.588, 4.024, 11.682], [6.67, 7.004, 9.335], [1.159, 3.825, 6.209], [6.919, 7.622, 6.225], [6.469, 1.469, 6.446], [0.162, 6.917, 11.438], [10.212, 5.384, 11.608], [8.813, 5.561, 20.47], [7.789, 0.969, 11.318], [5.074, 9.737, 11.135], [8.874, 3.632, 6.534], [10.361, 4.846, 8.71], [2.543, 7.467, 12.46], [3.841, 4.795, 6.013], [1.033, 4.197, 7.796], [7.846, 0.888, 7.124], [7.155, 1.547, 9.946], [4.374, 0.219, 10.086], [4.77, 3.497, 5.614], [7.499, 4.52, 10.815], [10.333, 0.636, 10.744], [9.763, 2.515, 12.426], [8.081, 8.376, 7.109], [1.217, 0.791, 8.446], [-0.301, 3.846, 19.245], [1.856, 8.238, 7.627], [1.235, 8.146, 11.864], [0.752, 10.271, 9.732], [8.982, 2.022, 6.828], [10.392, 9.069, 9.078], [6.172, 4.426, 11.714], [5.843, 7.341, 10.679], [8.596, 5.051, 11.958], [2.26, 1.358, 7.343], [3.602, 4.779, 7.612], [3.718, 9.927, 8.836], [9.302, 1.059, 11.907], [2.317, 4.683, 5.42], [10.336, 4.43, 10.26], [3.233, 1.523, 12.365], [7.567, 8.204, 8.668], [1.594, 2.268, 6.194], [10.159, 4.002, 5.583], [4.715, 6.122, 5.691], [6.066, 3.047, 6.497], [3.771, 5.082, 12.525], [5.555, 1.317, 9.817], [0.318, 7.854, 8.102], [0.245, 6.421, 8.876], [1.642, 9.255, 10.706], [8.157, 9.908, 6.567], [1.872, 2.341, 12.564], [4.162, 3.597, 8.554], [9.31, 6.424, 14.17], [5.776, 8.477, 11.814], [7.372, 3.883, 5.973], [3.384, 2.216, 8.155], [7.768, 0.681, 8.709], [3.17, 9.232, 7.46], [5.41, 7.195, 6.701], [4.1, 3.955, 10.116], [7.545, 5.71, 9.726], [0.605, 3.113, 13.105], [5.585, 6.609, 8.216], [2.811, 0.039, 6.567], [3.156, 0.97, 10.834], [9.612, 7.793, 6.981], [8.996, 4.578, 7.857], [4.389, 8.449, 6.769], [5.712, 3.369, 8.069], [4.702, 6.64, 17.684], [3.526, 0.362, 23.892], [5.227, 3.737, 17.576], [4.998, 0.363, 22.507], [2.046, 0.377, 20.203], [2.234, 9.119, 24.264], [7.519, 7.361, 22.313], [1.486, 2.766, 18.053], [4.451, 0.439, 16.288], [8.513, 3.557, 20.512], [7.522, 3.862, 22.314], [1.13, 5.629, 20.773], [3.526, 3.862, 23.895], [6.11, 5.615, 22.798], [9.174, 9.376, 20.389], [2.692, 6.96, 16.873], [4.994, 7.363, 22.505], [-0.573, 2.112, 24.315], [-0.573, 9.113, 24.317], [5.506, 3.693, 19.526], [6.345, 10.485, 14.184], [5.36, 5.275, 16.453], [7.407, 7.02, 18.771], [3.681, 7.845, 20.092], [2.273, 0.363, 22.306], [4.674, 9.111, 24.32], [1.19, 9.128, 20.65], [8.778, 3.862, 23.895], [3.624, 0.397, 19.105], [0.86, 5.617, 22.793], [1.165, 2.14, 20.61], [8.409, 3.474, 14.87], [6.535, 8.903, 20.557], [0.864, 2.114, 22.792], [-0.258, 7.366, 22.502], [1.776, 8.295, 18.079], [6.114, 2.112, 22.8], [6.604, 2.327, 20.668], [3.657, 3.31, 19.934], [7.668, 10.736, 19.852], [8.725, 5.579, 18.22], [4.998, 3.863, 22.508], [1.533, 6.935, 15.221], [0.862, 9.115, 22.79], [-0.253, 0.364, 22.501], [-0.575, 5.614, 24.318], [4.672, 5.614, 24.321], [8.37, 10.077, 18.15], [1.877, 4.066, 19.756], [8.776, 7.363, 23.894], [7.524, 0.356, 22.314], [7.472, 5.586, 16.436], [9.993, 4.774, 16.643], [8.196, 8.653, 14.794], [-0.364, 9.19, 18.221], [2.271, 3.865, 22.311], [8.781, 0.36, 23.894], [7.485, 5.615, 24.268], [7.487, 2.115, 24.269], [1.846, 7.317, 19.911], [2.231, 5.619, 24.264], [5.378, 9.083, 18.075], [7.336, 8.769, 12.215], [6.112, 9.113, 22.798], [2.267, 7.372, 22.308], [-0.254, 3.865, 22.502], [2.235, 2.116, 24.263], [3.523, 7.364, 23.893], [4.675, 2.112, 24.32], [5.433, 7.426, 19.431], [5.712, 5.555, 20.438], [7.485, 9.112, 24.271], [4.49, 9.811, 14.655], [8.43, 7.578, 20.463], [5.016, 8.165, 13.201], [0.652, 0.419, 18.693], [6.185, 1.075, 18.526], [-0.19, 9.093, 16.307], [3.541, 5.433, 15.621], [7.752, 9.708, 13.65], [0.627, 4.681, 12.738], [3.671, 6.563, 13.861], [0.024, 2.124, 18.542], [9.966, 7.225, 18.861], [9.56, 2.103, 17.061], [9.118, 1.709, 19.873], [9.146, 0.222, 13.296], [2.248, 5.69, 18.499], [0.474, 8.914, 13.061], [7.574, 4.043, 18.835], [0.585, 2.969, 14.736], [7.649, 3.107, 10.027], [-0.062, 7.99, 14.719], [5.795, 5.751, 14.398], [3.37, 0.357, 13.454], [3.798, 8.152, 15.472], [4.902, 10.656, 17.942], [9.784, 3.336, 15.833], [7.748, 5.392, 14.417]]}, "run_times": ["melt and quench of 2 cells with the learned potential PET-MAD, 64 runs (170 atoms): 2,926 to 6,431 s each on 4 vCPUs (AMD EPYC, Intel Xeon).", "r²SCAN relaxation, 128 runs (170 atoms): 110 to 1,240 s each on 16 vCPUs (AMD EPYC, Intel Xeon).", "HSE06 single point, 3 runs (170 atoms): 637 to 2,384 s each on 16 vCPUs (AMD EPYC, Intel Xeon)."]}